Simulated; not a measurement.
{"formula": "HfTi2Ir3", "space_group": "P4/mmm", "property": "Bader charges", "method": {"name": "r²SCAN, with Bader's analysis of the density", "program": "our DFT code", "known_error": "In our tests on over 100 crystals, our DFT code's and VASP's mean charges of an element differed by 0.01 e in the median, and by about 0.3 e at most, in perchlorates, where our DFT code's match a calculation with all the electrons."}, "notes": ["A Bader charge is not an oxidation state: in a salt it's usually smaller, and in an alloy it also counts how the atoms share the space.", "Our own script averages the atoms' charges, and gives any maximum of the density on a bond between two like atoms of a non-metal or metalloid to those atoms.", "Electrons between the atoms, as in an electride, count as an atom's unless the density has a maximum there.", "The values leave out spin–orbit coupling."], "structure": {"cell": {"a": 2.99, "c": 10.466}, "sites": [["Hf", "1a", 0, 0, 0], ["Ti", "2g", 0, 0, 0.3397], ["Ir", "1d", 0.5, 0.5, 0.5], ["Ir", "2h", 0.5, 0.5, 0.1884]], "relaxed_in": "r²SCAN", "starting_structure": "a calculated one from the Alexandria database"}, "values": {"mean_charges_e": {"Hf": 1.62, "Ti": 1.57, "Ir": -1.58}, "mean_basin_volumes_Å3": {"Hf": 12.8, "Ti": 8.7, "Ir": 21.1}}, "ground_state": {"method": "r²SCAN", "program": "our DFT code", "energy_above_hull_meV_per_atom": 48, "magnetic_order": "none"}, "run_times": {"this_property": ["Our DFT code, r²SCAN single point with Bader charges (6 atoms, 972 k-points): 25 s on 4 vCPUs (AMD EPYC)."]}}